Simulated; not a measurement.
{"formula": "K4Ce3PuS8", "space_group": "R-3m", "property": "a calculation that gave no result", "of": {"calculation": "harmonic phonons", "settings": {"functional": "r2SCAN", "listed": true}}, "method": {"name": "harmonic phonons, for the crystal as relaxed in r²SCAN+rVV10", "program": "dft"}, "notes": ["The remaining notes are on the crystal's structure and ground state.", "r²SCAN leaves the 4f electron of trivalent Ce at the Fermi level, which can make an insulator a metal. A partly filled 4f shell has several states in r²SCAN, and a calculation can end in one that is up to 0.1 eV per atom above the lowest.", "A partly filled 5f shell has several states in r²SCAN, and a calculation can end in one that is up to 0.1 eV per atom above the lowest, with another gap and another ranking of the magnetic orders.", "r²SCAN puts the filled 5f levels of plutonium too high and the empty ones too low, so the real gap may be much wider than r²SCAN's.", "The ground state's two gaps alone don't show whether spin–orbit coupling has inverted the bands.", "r²SCAN+rVV10 can choose the wrong magnetic order, or give one to a crystal that really has none."], "caution": "Some of these results are doubtful; see the notes after them.", "structure": {"cell": {"a": 8.391, "c": 21.728}, "sites": [["K", "3a", 0, 0, 0], ["K", "9e", 0.5, 0, 0], ["Ce", "9d", 0.5, 0, 0.5], ["Pu", "3b", 0, 0, 0.5], ["S", "6c", 0, 0, 0.2371], ["S", "18h", 0.164, 0.836, 0.5694]], "relaxed_in": "r²SCAN+rVV10", "starting_structure": "a calculated one from the Alexandria database"}, "ground_state": {"method": "r²SCAN+rVV10", "program": "dft", "energy_above_hull_meV_per_atom": 0, "magnetic_order": "ferrimagnetic"}, "notes_on_the_results": {"notes": ["The spectrum isn't settled, since shifts of the atoms by about 0.003 Å changed the energy or the moments by more than harmonic forces allow.", "The remaining notes are on the crystal's structure and ground state.", "The ground state's moments on plutonium are the spins alone, without the orbital moments that spin–orbit coupling brings. The real moments on plutonium, and their order, may be quite different, or they may vanish.", "A distortion to a lower symmetry strains the crystal by up to 0.2%, which is averaged out in the structure that is given."]}, "run_times": {"this_calculation": ["r²SCAN+rVV10 single point, 43 runs (16 atoms, 128 k-points, spin-polarised): 13 min to 1.7 h each on 16 vCPUs (Intel Xeon), summing to 37 h.", "r²SCAN+rVV10 single point, with its SCF unconverged, 3 runs (16 atoms, 128 k-points, spin-polarised): 19 to 63 min each on 16 vCPUs (Intel Xeon), summing to 1.8 h.", "Together these used 614 vCPU-hours."]}}